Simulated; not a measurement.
{"material": "amorphous La₅₃Zr₄₀Te₇ oxide", "nominal_atomic_percent": {"La": 19.38, "O": 63.44, "Te": 2.56, "Zr": 14.63}, "how_its_cells_were_made": "The learned potential PET-MAD-S 1.6 cooled 6 melts of about 101 atoms (starting temperature 3700 to 4400 K) at 82 to 270 K/ps, with its pressure corrected to DFT's, to 45% of their starting temperature, and then to 300 K in a few ps. VASP, in r²SCAN+rVV10 without spin, then relaxed each glass's atoms and volume at 0 K. Springs kept the hot anions from pairing. So fast a quench leaves more disorder than a real glass has, and the composition may really crystallise or unmix.", "cell": "Number 2 of 6. One cell's values scatter about the glass's.", "atoms_in_the_cell": {"La": 20, "O": 66, "Te": 3, "Zr": 15}, "structure": {"method": "A learned potential's quench, last relaxed in r²SCAN+rVV10 by our DFT code.", "cubic_cell_side_angstrom": 11.621, "positions_angstrom": {"La": [[4.04, 2.68, 11.58], [3.25, 7.22, 11.58], [6.84, 6.65, 11.04], [7.34, 2.36, 5.25], [2.73, 10.39, 5.79], [11.17, 2.19, 11.45], [7.66, 3.63, 0.97], [6.75, 10.24, 5.49], [4.83, 4.4, 3.26], [3.86, 2.74, 6.64], [4.81, 8.38, 2.79], [1.39, 0.08, 8.95], [9.69, 4.82, 8.84], [10.49, 6.32, 0.78], [6.36, 10.3, 11.32], [6.5, 6.12, 6.47], [10.61, 3.53, 3.45], [4.84, 0.75, 2.96], [9.06, 0.57, 8.67], [0.63, 7.88, 8.31]], "O": [[1.95, 1.09, 11.1], [3.24, 0.57, 7.45], [3.0, 3.31, 2.08], [11.18, 8.93, 6.43], [2.84, 9.12, 1.39], [10.84, 1.44, 2.03], [8.49, 7.54, 1.44], [0.38, 11.53, 6.79], [10.76, 8.19, 2.71], [7.15, 0.33, 3.76], [4.64, 10.35, 4.22], [4.9, 2.17, 9.04], [1.14, 6.94, 1.43], [10.86, 0.07, 10.5], [2.41, 0.37, 2.46], [6.77, 8.35, 7.43], [2.54, 9.2, 7.83], [5.66, 2.6, 1.64], [4.87, 7.33, 9.78], [11.61, 4.11, 1.41], [4.94, 10.19, 6.96], [9.29, 9.01, 4.85], [9.16, 5.16, 2.49], [10.74, 3.87, 5.92], [8.89, 5.11, 11.04], [7.83, 8.67, 10.12], [6.46, 0.78, 6.79], [6.97, 11.6, 9.47], [1.43, 6.79, 6.2], [1.56, 3.07, 6.79], [2.08, 6.51, 9.6], [11.56, 4.47, 10.42], [9.95, 11.1, 3.55], [3.13, 4.78, 5.4], [2.6, 8.29, 4.09], [8.78, 1.66, 0.44], [0.58, 10.38, 1.55], [0.35, 1.6, 4.57], [4.96, 2.34, 4.64], [4.56, 10.3, 9.61], [11.06, 7.71, 10.49], [9.61, 1.04, 6.17], [8.5, 2.51, 3.13], [6.95, 4.64, 4.37], [8.76, 10.34, 7.07], [8.5, 6.56, 5.16], [8.31, 2.85, 8.77], [5.89, 3.89, 7.03], [6.4, 5.62, 1.77], [4.31, 7.12, 6.94], [8.14, 10.55, 1.44], [5.48, 8.31, 0.58], [7.34, 5.49, 8.69], [5.14, 6.67, 4.4], [7.16, 8.43, 3.5], [3.52, 6.11, 2.12], [4.42, 11.6, 0.67], [0.36, 5.32, 8.03], [1.21, 9.84, 10.55], [5.92, 4.14, 10.82], [2.49, 4.67, 11.39], [9.64, 7.12, 7.47], [0.7, 10.25, 4.32], [11.21, 1.97, 8.61], [10.38, 9.73, 9.03], [0.91, 4.97, 3.87]], "Te": [[1.61, 4.69, 9.55], [10.89, 9.69, 10.9], [10.18, 7.43, 5.54]], "Zr": [[6.49, 3.61, 8.95], [1.81, 4.9, 1.96], [2.45, 11.04, 0.66], [8.9, 9.1, 2.64], [0.47, 0.25, 3.1], [10.46, 10.71, 5.62], [8.79, 0.72, 2.3], [0.99, 4.83, 5.95], [5.25, 0.19, 8.32], [11.42, 1.99, 6.57], [1.12, 8.65, 2.62], [3.27, 6.78, 5.32], [7.65, 6.25, 3.19], [8.54, 8.72, 8.29], [4.53, 8.64, 8.31]]}}, "density": {"method": "The volume that VASP's r²SCAN+rVV10 gave after the learned potential's quench.", "known_error": "It was 4% from the measured density (root mean square) in 45 oxide glasses and dense films.", "g_per_cm3": 5.91}, "thermal_conductivity": {"method": "Calculated by the harmonic theory of Allen and Feldman, in r²SCAN+rVV10 without spin, by our plane-wave PAW DFT code. That relaxed the cell's atoms again at its volume, to 0.003 eV/Å, and found its force constants by perturbation theory, at 500 eV and Γ. They were interpolated to 4×4×4 wavevectors, with the long-ranged forces of the Born charges. A mode's diffusivity sums its couplings to the others by the heat flux, and we gave that sum's delta function a Gaussian's standard deviation of 0.91 meV, which is four spacings of the lower half of the modes. The modes have Bose–Einstein statistics, and the structure is frozen at every temperature. Anharmonicity, the long free paths of sound waves, any electrons' heat and a film's interfaces are left out.", "known_error": "It usually reads low, and it failed its check on films. For about 55 bulk oxide glasses at room temperature, it gave a median 0.8 of the measured value, and 0.65 to 1.1 for eight in ten. About a quarter of those were measured as diffusivities, which we multiplied by our own heat capacities. For 19 oxide and nitride films the median was 0.8 too, but that range was 0.5 to 1.6, and it predicted the changes between one laboratory's films no better than assuming none. In–Zn and In–Ga–Zn oxides read 0.45 to 0.75, and no oxide of Hf or Zr could be checked. Other temperatures are nearly unchecked, and the cold values can be much lower still, as Si₃N₄'s was at 100 K.", "at_300_k_w_per_m_k": 0.762, "along_x_y_and_z_at_300_k_w_per_m_k": [0.752, 0.775, 0.761], "by_temperature_w_per_m_k": {"100 K": 0.406, "150 K": 0.55, "200 K": 0.65, "250 K": 0.717, "300 K": 0.762, "400 K": 0.816, "500 K": 0.845, "600 K": 0.862}}, "dielectric_response": {"method": "Perturbation theory in r²SCAN+rVV10 by our DFT code, on a shifted 2×2×2 mesh, with the ions' part from the harmonic modes at Γ. One soft mode can dominate that part in a cell.", "known_error": "These weren't themselves checked against measurements. In 356 oxide cells both constants were a median 2% above those of a method in VASP, whose static constant erred by about 25% against measured oxides. That one was 1.6 to 1.8 times too high for five of nine films with much La or Zr, and only 0.4 to 0.6 of the four highest measured constants, those of Nb₂O₅, SrTa₂O₆, LaLuO₃ and a bismuth borate.", "electronic_dielectric_constant": 4.38, "static_dielectric_constant": 23.5, "mean_born_charges_e": {"La": 4.21, "O": -2.56, "Te": 3.87, "Zr": 4.88}}, "notes_on_the_results": {"remarks": ["1 of the 6 melts showed Bragg peaks at first, and ended amorphous only when cooled again, faster."]}, "run_times": ["r²SCAN+rVV10 relaxation, perturbation theory with a field and Allen–Feldman sums in our DFT code (104 atoms): 808 s on 16 vCPUs (AMD EPYC)."]}